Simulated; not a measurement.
{"formula": "PdSn3", "space_group": "Cmcm", "property": "plasma frequency and Fermi velocity", "method": {"name": "r²SCAN", "program": "The DFT code and BoltzTraP2 26.3.1", "known_error": "In our tests on 28 metals, its plasma frequencies missed the measured ones by 13% in the median and were mostly too high, most of all in the magnets Fe and FeSn, at 1.7 and 2.6 times the measured."}, "notes": ["BoltzTraP2 interpolated the bands from 535 irreducible k-points. The sums over the Fermi surface are at 300 K, without spin–orbit coupling. The plasma frequency is Drude's, unscreened. All electrons are taken to have one mean free path λ, which isn't calculated. Correlations that make electrons heavier are left out.", "The remaining notes are on the crystal's structure and ground state.", "r²SCAN puts grey tin, the reference for Sn, about 0.1 eV per atom too far below white tin, the metal (against the real difference in Mehl et al., arXiv:2010.07168). So a metal's formation energy can be about 0.1 eV too high for each Sn atom, as our fit to measured intermetallics also finds, with a wide scatter. That changes its energy above the hull only where elemental Sn is a competing phase."], "caution": "The crystal's structure or ground state is in some doubt; see the notes after the results.", "values": {"plasma_frequency_eV": 6.52, "rms_fermi_velocity_1e5_m_per_s": 9.56, "resistivity_times_mean_free_path_1e-16_ohm_m2": 11.4, "lowest_plasma_frequency_eV": 6.2, "highest_plasma_frequency_eV": 6.72, "resistivity_times_mean_free_path_along_best_axis_1e-16_ohm_m2": 10.8, "resistivity_times_mean_free_path_along_worst_axis_1e-16_ohm_m2": 12.1}, "structure": {"cell": {"a": 4.173, "b": 10.446, "c": 8.564}, "sites": [["Pd", "4c", 0, 0.2302, 0.25], ["Sn", "4c", 0, 0.9228, 0.25], ["Sn", "8f", 0, 0.3583, 0.5443]], "relaxed_in": "r²SCAN", "starting_structure": "a calculated one from the Alexandria database"}, "ground_state": {"method": "r²SCAN", "program": "dft", "energy_above_hull_meV_per_atom": 156, "magnetic_order": "none"}, "notes_on_the_results": {"notes": ["The plasma frequency is 6.72 eV along a, 6.62 along b and 6.20 along c, with a root mean square of 6.52. On their own k-mesh, these sums have 0.41 states per eV and atom at the Fermi level.", "The resistivity times λ is 10.8 × 10⁻¹⁶ Ω m² along a, 11.2 along b and 12.1 along c, with a harmonic mean of 11.4.", "The remaining notes are on the crystal's structure and ground state.", "Another structure of this formula, a measured one (COD 1536193) in space group Cmce, lies 106 meV per atom below the crystal."]}, "run_times": {"this_property": ["r²SCAN single point with band energies (8 atoms, 240 k-points, bands at 88 k-points): 24 s on 4 vCPUs (Intel Xeon).", "r²SCAN single point with band energies, 4 runs (8 atoms, 240 k-points): from 13 s (bands at 204 k-points) to 20 s (bands at 320 k-points) on 16 vCPUs (Intel Xeon), summing to 69 s.", "BoltzTraP2, band interpolation and Boltzmann transport, 3 runs (8 atoms): from 12 s (7 bands, 535 irreducible k-points) to 15 s (8 bands, 204 irreducible k-points) on 4 vCPUs (Intel Xeon), summing to 42 s.", "Together these used 23 vCPU-minutes."]}}